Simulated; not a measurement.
{"formula": "Co9Ge4B2", "space_group": "I-42m", "property": "plasma frequency and Fermi velocity", "method": {"name": "r²SCAN", "program": "The DFT code and BoltzTraP2 26.3.1", "known_error": "In our tests on 28 metals, its plasma frequencies missed the measured ones by 13% in the median and were mostly too high, most of all in the magnets Fe and FeSn, at 1.7 and 2.6 times the measured."}, "notes": ["BoltzTraP2 interpolated the bands from 134 irreducible k-points. The sums over the Fermi surface are at 300 K, without spin–orbit coupling. The plasma frequency is Drude's, unscreened. All electrons are taken to have one mean free path λ, which isn't calculated. Correlations that make electrons heavier are left out.", "These are the figures of the magnetic order that is given, and can change much with that order.", "The remaining notes are on the crystal's structure and ground state.", "r²SCAN puts the magnetic metals Cr, Fe and Co too low in energy beside many of their compounds, so one that has been made can seem unstable, most of all where that element is among its competing phases.", "r²SCAN can give a metal moments that are too large, or that the real one lacks, and can choose the wrong order."], "values": {"plasma_frequency_eV": 2.78, "rms_fermi_velocity_1e5_m_per_s": 2.89, "resistivity_times_mean_free_path_1e-16_ohm_m2": 22.3, "lowest_plasma_frequency_eV": 1.97, "highest_plasma_frequency_eV": 3.92, "resistivity_times_mean_free_path_along_best_axis_1e-16_ohm_m2": 12.5, "resistivity_times_mean_free_path_along_worst_axis_1e-16_ohm_m2": 36.3, "spin_polarisation_of_current_percent": 78}, "structure": {"cell": {"a": 8.666, "c": 4.269}, "sites": [["Co", "2a", 0, 0, 0], ["Co", "16j", 0.0756, 0.3006, 0.2422], ["Ge", "8i", 0.1539, 0.1539, 0.7013], ["B", "4c", 0, 0.5, 0]], "relaxed_in": "r²SCAN", "starting_structure": "a calculated one, made by putting other elements into a structure from the Materials Project or the Crystallography Open Database and relaxing it with the learned potential PET-OMat"}, "ground_state": {"method": "r²SCAN", "program": "dft", "energy_above_hull_meV_per_atom": 25, "magnetic_order": "ferromagnetic"}, "notes_on_the_results": {"notes": ["The plasma frequency is 1.97 eV in the ab plane and 3.92 along c, with a root mean square of 2.78.", "The resistivity times λ is 36.3 × 10⁻¹⁶ Ω m² in the ab plane and 12.5 along c, with a harmonic mean of 22.3.", "The mean plasma frequency is 2.62 eV for the majority spin and 0.92 eV for the minority spin, which add in squares. In these sums the two spins have 0.18 and 0.20 states per eV and atom, with root-mean-square velocities of 3.99 and 1.32 × 10⁵ m/s. With one relaxation time, the current's spin polarisation is 78%, in favour of the majority spin."]}, "run_times": {"this_property": ["r²SCAN single point with band energies, 3 runs (15 atoms, 648 k-points, spin-polarised): from 44 s (bands at 78 k-points) to 75 s (bands at 320 k-points) on 16 vCPUs (AMD EPYC), summing to 2.8 min.", "BoltzTraP2, band interpolation and Boltzmann transport, 2 runs (15 atoms, 16 bands): 7 s (78 irreducible k-points) and 7 s (134 irreducible k-points) on 4 vCPUs (Intel Xeon).", "Together these used 45 vCPU-minutes."]}}